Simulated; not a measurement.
{"molecule": "TaF4(OSiMe3)", "what": "The cross section and rate for the ionisation of tetrafluoro(trimethylsiloxo)tantalum by electrons, with its polarisability, in the gas", "formula": "C3H9F4OSiTa", "ligands": {"OSiMe3": "trimethylsiloxo"}, "about": "Each species is calculated as one molecule in vacuum, in its lowest form found. Molecules are chosen to fill series, and some have never been made.", "series": ["The ions of TaF4X, in the gas"], "method": {"structure": "The lowest form found of the neutral, a singlet, from starts that the learned potential OrbMol-v2 proposed. It was relaxed in ωB97X-D3(BJ), in PySCF.", "cross_section": "The binary-encounter-Bethe (BEB) model of Kim and Rudd (Phys. Rev. A 50, 3954), a formula with no fitted constant, on the binding and kinetic energies of Hartree–Fock orbitals from PySCF 2.15.1. Those are in def2-TZVP. The level with the largest share (97%) of the orbital that ωB97X-D3(BJ)'s ion lacks is moved to ωB97M-V's vertical ionisation energy, as is any that lies above that, and the others keep Hartree–Fock's energies, which are often too deep. The rates depend strongly on those levels, so they're rougher than the peak. It's the total over all the ions that a collision gives, but leaves out excitation followed by autoionisation. Orbitals of like energies are listed together. Atoms beyond Ne have that basis uncontracted, and SBKJC core potentials, after Huo and Kim (Chem. Phys. Lett. 319, 576). Ionisation from those cores is left out.", "on_G₀W₀'s_levels": "The same sum, on ωB97X-D3(BJ)'s orbitals in that basis, with their binding energies from PySCF's G₀W₀ (density-fitted, by analytic continuation), and with no level moved. Each estimates a band of the photoelectron spectrum, without spin–orbit coupling, though beyond about 20 eV a real band often breaks up into satellites. Levels that DFT puts deeper than 40 eV only keep DFT's energies, and are marked so. A level's make-up is Löwdin's, in the free atoms' orbitals.", "dipole_and_polarisability": "ωB97M-V without its VV10 term, in PySCF, with all electrons in x2c-TZVPPall and diffuse functions. The polarisability is the electronic part alone, from the dipole in small static fields."}, "checks_against_measurements": ["On 1 measured peak cross section of a transition metal's compound, BEB on Hartree–Fock's levels is off by 0.30 Å² (2.0%), but that is too few to judge. BEB on G₀W₀'s levels is off by 9.7%.", "The rates, and the cross sections away from the peak, aren't checked.", "On 23 measured first photoelectron bands of transition metals' compounds (mostly closed shells), G₀W₀ is off by a mean of 0.25 eV (2.6%) and at most 0.7 eV, which passes the limit of 5% that was set beforehand. Their deeper levels aren't checked.", "On 16 measured polarisabilities (of hydrides, halides, three metallocenes and OsO4), ωB97M-V is off by a mean of 0.31 Å³ (3.6%), which passes the limit of 6% that was set beforehand, as do its trends. It had no case like this one, so this counts as unchecked."], "vertical_ionisation_energy_eV": {"ωB97M-V": 11.1, "PBE0-D3(BJ)": 10.83, "r²SCAN-D4": 10.58, "B2GP-PLYP-D3(BJ)": 11.13}, "Hartree–Fock_orbitals_[binding_eV,kinetic_eV,electrons]": [[12.3, 31.6, 4, "moved to the ionisation energy"], [14.9, 27.3, 2], [15.1, 33.7, 6], [15.7, 28.9, 4], [16.3, 44.6, 4], [16.5, 39.2, 2], [16.7, 88.9, 2], [17.3, 84.3, 6], [17.8, 80.1, 4], [18.1, 75.5, 2], [18.9, 73.1, 4], [19.5, 74.9, 4], [19.9, 72.2, 2], [20.2, 55.3, 2], [25.7, 33.0, 4], [26.9, 29.5, 2], [36.6, 75.3, 2], [41.8, 107.2, 4], [42.8, 104.3, 4], [54.1, 47.5, 6], [92.7, 36.2, 2], [305.3, 435.9, 6], [560.8, 794.4, 2], [715.4, 1013.4, 8]], "BEB_cross_section_Å²": {"12 eV": 0.186, "15 eV": 0.819, "20 eV": 3.8, "30 eV": 10.0, "50 eV": 16.0, "70 eV": 18.1, "100 eV": 18.6, "200 eV": 15.9, "500 eV": 9.98, "1000 eV": 6.22}, "its_peak": {"eV": 94, "Å²": 18.6}, "BEB_rate_coefficient_for_Maxwellian_electrons_m³_per_s": {"kT = 2 eV": {"value": 1.5e-16, "with_the_methods'_highest_and_lowest_ionisation_energies": [1.5e-16, 1.9e-16]}, "kT = 3 eV": {"value": 1.6e-15, "with_the_methods'_highest_and_lowest_ionisation_energies": [1.6e-15, 1.9e-15]}, "kT = 5 eV": {"value": 1.4e-14, "with_the_methods'_highest_and_lowest_ionisation_energies": [1.4e-14, 1.5e-14]}, "kT = 10 eV": {"value": 9.5e-14, "with_the_methods'_highest_and_lowest_ionisation_energies": [9.5e-14, 9.9e-14]}}, "on_G₀W₀'s_levels": {"G₀W₀_levels_[binding_eV,kinetic_eV,electrons,make-up]": [[11.5, 34.3, 4, "64% C 2p"], [13.6, 53.8, 2, "42% O 2p, 23% C 2p"], [13.7, 47.2, 2, "40% O 2p, 28% C 2p"], [14.1, 52.3, 2, "38% F 2p, 36% C 2p"], [14.2, 40.6, 2, "44% C 2p, 22% H 1s"], [14.4, 66.6, 4, "62% F 2p, 22% C 2p"], [14.7, 59.1, 6, "53% F 2p, 26% C 2p"], [14.7, 80.2, 2, "82% F 2p"], [14.9, 55.7, 2, "48% F 2p, 29% C 2p"], [15.1, 49.1, 2, "37% F 2p, 32% C 2p"], [15.3, 54.9, 4, "47% F 2p, 25% C 2p"], [15.3, 68.9, 2, "67% F 2p"], [15.7, 54.0, 2, "50% F 2p, 25% C 2p"], [16.3, 62.3, 2, "54% F 2p"], [16.6, 70.5, 4, "72% F 2p"], [16.8, 77.5, 2, "85% F 2p"], [17.2, 78.6, 2, "80% F 2p"], [17.9, 46.3, 2, "51% O 2p"], [22.7, 33.9, 4, "52% C 2s, 36% H 1s"], [23.6, 30.1, 2, "48% C 2s, 31% H 1s"], [30.8, 75.8, 2, "76% O 2s"], [35.9, 109.5, 4, "94% F 2s"], [36.6, 105.3, 4, "86% F 2s"], [48.4, 46.7, 6, "94% Ta 5p", "DFT's"], [82.6, 36.6, 2, "98% Ta 5s", "DFT's"], [279.4, 435.5, 6, "99% C 1s", "DFT's"], [524.2, 793.8, 2, "100% O 1s", "DFT's"], [673.6, 1012.9, 8, "100% F 1s", "DFT's"]], "BEB_cross_section_Å²": {"12 eV": 0.0887, "15 eV": 0.942, "20 eV": 5.14, "30 eV": 12.1, "50 eV": 18.7, "70 eV": 20.9, "100 eV": 21.4, "200 eV": 18.2, "500 eV": 11.3, "1000 eV": 7.05}, "its_peak": {"eV": 92, "Å²": 21.4}, "BEB_rate_coefficient_for_Maxwellian_electrons_m³_per_s": {"kT = 2 eV": 1.6e-16, "kT = 3 eV": 2e-15, "kT = 5 eV": 1.8e-14, "kT = 10 eV": 1.2e-13}, "agreement": "Its first level, at 11.49 eV, is 3% above ωB97M-V's vertical ionisation energy without its spin–orbit shift. Its peak is 15% above that on Hartree–Fock's levels, and its rate at kT = 3 eV is 21% above theirs."}, "in_ωB97M-V": {"dipole_moment_D": 4.15, "mean_polarisability_Å³": 15.4}, "atoms_in_ωB97X-D3(BJ)_Å": "Ta 0.000 0.000 0.000; F -0.726 -0.018 1.727; F 1.551 -0.738 -0.746; F -0.845 -1.660 -0.300; F 1.098 1.432 0.589; C -1.363 3.713 -0.434; Si -1.086 2.555 -1.859; C -2.521 2.506 -3.034; C 0.532 2.871 -2.713; O -0.973 0.997 -1.192; H -1.456 4.751 -0.790; H -2.286 3.458 0.112; H -0.519 3.669 0.272; H -3.453 2.245 -2.508; H -2.356 1.763 -3.829; H -2.663 3.490 -3.511; H 0.538 3.871 -3.176; H 1.367 2.825 -1.995; H 0.716 2.129 -3.507", "run_times": ["ωB97X-D3(BJ) relaxations of a neutral species, with its vibrations, and its single points in four functionals and with spin–orbit coupling, and its ions at that structure, its Hartree–Fock orbitals and its dipole in small fields, in PySCF (19 atoms): 1,703 s on 16 vCPUs (AMD EPYC).", "ωB97X-D3(BJ) single points of a neutral and its cation, with the neutral's Hartree–Fock orbitals and G0W0 levels, in PySCF (19 atoms): 551 s on 16 vCPUs (AMD EPYC)."]}